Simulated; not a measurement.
{"formula": "Y4CuAl3", "space_group": "P4/mmm", "property": "optical response and colour of a metal", "method": {"name": "r²SCAN", "program": "dft", "known_error": "In our tests on 21 metals, its reflectance near 633 nm missed the measured one by 4 percentage points in the median, but by 19 to 28 in copper, TiN and AuAl₂, and in an earlier test by 38 in VN."}, "notes": ["The spectrum is that of independent particles, without local fields or spin–orbit coupling. The free electrons' damping isn't calculated, but taken as 0.1 eV. The transitions between bands are smeared by 0.1 eV, and their lifetimes, which would smooth peaks and dips, are left out.", "A reflectance is a flat surface's at normal incidence, and the colour is that of its mirror reflection in daylight. They and ε are means over polarisations. The film is free-standing and has that mean ε, and the sunlight is AM1.5G. The sphere is far smaller than the wavelength, and a value for a range is a mean over photon energy.", "The lowest plasmon is taken as the first energy at which ε₁ rises through zero with an ε₂ under 2, or under 5 if that zero is sharp. The strongest peak of energy loss can lie far higher. Over 8 eV ε₁ often grazes zero, so the plasmon can be many eV wide, and another zero could have counted. Its energy hasn't been tested against measurement."], "structure": {"cell": {"a": 3.465, "c": 15.221}, "sites": [["Y", "2g", 0, 0, 0.1138], ["Y", "2g", 0, 0, 0.3706], ["Cu", "1c", 0.5, 0.5, 0], ["Al", "1d", 0.5, 0.5, 0.5], ["Al", "2h", 0.5, 0.5, 0.2411]], "relaxed_in": "r²SCAN", "starting_structure": "a calculated one from the Alexandria database"}, "values": {"unscreened_plasma_energy_of_free_electrons_eV": 3.13, "least_unscreened_plasma_energy_over_polarisations_eV": 2.91, "polarisation_of_plasmon_and_onset": "across c", "lowest_plasmon_eV": 13.2, "interband_onset_eV": null, "reflectance_percent": {"450 nm": 56, "550 nm": 56, "633 nm": 54, "650 nm": 54}, "permittivity_at_633_nm": {"ε1": 2.5, "ε2": 23}, "interband_ε2": {"0.5 eV": 33, "0.75 eV": 26, "1 eV": 25, "1.25 eV": 32, "1.5 eV": 26, "2 eV": 22, "3 eV": 14, "5 eV": 5.9}, "colour_CIELAB": {"L*": 79, "a*": -1, "b*": -1, "C*": 2}, "sunlight_absorbed_by_an_opaque_piece_percent": 44, "daylight_through_a_10_nm_film_percent": 20, "width_of_hyperbolic_range_eV": 0.0, "absorption_of_a_small_sphere_in_water_um2_per_um3": {"400 to 700 nm": 14, "700 to 1350 nm": 4.6}, "mean_interband_ε2_from_800_to_2500_nm": 27}, "ground_state": {"method": "r²SCAN", "program": "dft", "energy_above_hull_meV_per_atom": 52, "magnetic_order": "none"}, "notes_on_the_results": {"notes": ["The free electrons' plasma energy is 3.13 eV (3.2 across c and 2.9 along c). The plasmon is given for light polarised across c, where the crystal conducts best. That polarisation's ε₁ first rises through zero at 0.69 eV, but with an ε₂ of 26 that is too damped to count as a plasmon. The lowest zero that is sharp, or has little loss, is the plasmon at 13.20 eV.", "Up to 8 eV, the mean ε₂ of the transitions between bands has local peaks of 32 at 1.3 eV and 6.3 at 5.9 eV. For light polarised across c, the ε₂ of the transitions between bands is already over 1 at 0.3 eV, the lowest energy that is looked at, so no onset is given. A clear window, in which it stays under 1 just above the plasmon, is looked for only where the plasmon lies under 5 eV.", "The absorption of a small sphere of it in water has no strong, clear peak between 0.5 and 5 eV, but rises to 84 μm² per μm³ by 5 eV. The sphere's plasmon needs ε₁ near −3.5 and a small ε₂.", "From 5.36 eV to 5.87 eV, ε₁ is negative for one polarisation and positive for another, and that is the widest of several such stretches. But to count as hyperbolic it has to be larger in size than ε₂ in both, and no such range is 0.05 eV wide. Within that stretch it comes nearest at 5.56 eV, where ε is −2.1 + 5.0i across c and 0.76 + 5.7i along c."]}, "run_times": {"this_property": ["r²SCAN single point with independent-particle optics (8 atoms, 324 k-points, 162-point k-mesh for the optics, 110 bands, k·p interpolation between the k-points): 59 s on 4 vCPUs (AMD EPYC)."]}}